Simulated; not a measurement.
{"fragment": "cyclo[CH(Si)CHCHCHCH]", "formula": "SiC5H5", "face": "CoSi(100)", "about": "Part of a network of reactions for the thermal atomic layer deposition of CoSi on itself. The slab was cut from the crystal at rev-vdW-DF2's lattice (a = 4.419 Å), and is 7.5 Å thick, with its lowest 50% of atoms held and Co and Si outermost. In rev-vdW-DF2 it had the lowest surface energy, by only 1 to 3%, of 29 endings of 6 low-index faces that aren't polar, each in its smallest cell, at chemical potentials midway between those of the film's equilibria with its two neighbouring solids. In rev-vdW-DF2's tests of this slab with Cl, CO and an adatom, a finer k-mesh than the energies' moved an energy of adsorption by up to 0.008 eV (0.5%), a wider cell (where the site was the same) by 0.005 eV (0.3%), and more held layers by 0.01 eV (0.7%), where the percentages are of those energies' mean size. The clean slab has no moment in rev-vdW-DF2, but r²SCAN+rVV10 has a magnetic state that is 20 meV an atom lower, which isn't used.", "method": "Plane-wave PAW DFT. rev-vdW-DF2 made the structures and vibrations, from starts that learned potentials proposed, and r²SCAN+rVV10, optB88-vdW and RPBE are single points on those structures. optB88-vdW is close kin to rev-vdW-DF2, so their agreement shows little, and RPBE has no dispersion, so it binds large fragments too weakly. A star marks what is adsorbed. Each fragment is alone in its cell on a clean face, where a film that grows is crowded and rough. Energies are electronic, with no zero-point energy unless they say so. The slab is Co48Si48, with its lowest 48 atoms held, in a cell of 1.17 nm² by 25 Å, with a dipole correction. Its k-mesh is 2×2 shifted for structures and 3×3 for energies, which are extrapolated from a Gaussian smearing of 0.2 eV. Each energy had a search for lower electronic states. rev-vdW-DF2's also tested for a magnet, and the other methods have spin only where it found one. Free molecules and solids were relaxed in rev-vdW-DF2 too, in cells and meshes of their own, and each method has one cutoff for them and the slab. Atoms count as bonded within 1.22 times the sum of their covalent radii plus 0.1 Å, and hollows of different stacking aren't told apart. Wavenumbers are with the slab held still, so by the reduced mass the stretch of a bond to one of its atoms is too low, by up to about half where that atom is much the lighter.", "search": "The learned potential PET-MAD relaxed 112 starts, which were made by docking it at random sites. It then tried 96 changes to the lowest. Another learned potential relaxed 144 more starts. DFT relaxed 5 of the proposed structures.", "known_errors": ["Against 9 binding energies of H, O and small molecules on Ru, Rh and Ir, derived from measurements, the mean absolute error was 0.33 eV (29% of the mean size) in rev-vdW-DF2, 0.49 (43%) in r²SCAN+rVV10, 0.33 (29%) in optB88-vdW and 0.29 (25%) in RPBE. In rev-vdW-DF2, all of them were too strong. RPBE's error is mostly that of NH₃ and two alkanes, which it binds too weakly or not at all. In rev-vdW-DF2, 7 differences between them of over 0.2 eV (0.61 on average) were 25% off, and 100% had the right sign. So rev-vdW-DF2 missed our pass mark (0.2 eV and 25%, with differences under 50% off and 85% right in sign). Trends between faces are barely tested. No measured case had a halogen, a precursor or a large ligand, or was on Mo or a compound.", "A random 75 early fragments were searched again, about three times as hard and from another seed. In rev-vdW-DF2 that found a state over 0.1 eV lower (3% of a mean formation energy) in 6 of them, by at most 0.8 eV. The larger ones among them had had about 50 to 65 starts on PET-MAD, where later ones have 112."], "first_starts_that_became_something_else_on_PET-MAD": {"[CH]1[CH][CH]2[CH]3[CH]1[Si]23*": 10, "[CH]12[CH]3[CH]4[CH]5[CH]1[Si]2345*": 8, "(Cp)* + Si*": 6, "[CH]1[CH][CH]2[Si][CH]2[CH]1*": 6, "others": 4}, "formation_energy_eV": {"reaction": "SiH4(g) + 5 CH4(g) → cyclo[CH(Si)CHCHCHCH]* + 9.5 H2(g)", "rev-vdW-DF2": 4.43, "r²SCAN+rVV10": 5.1, "optB88-vdW": 4.67, "RPBE": 6.44, "range": "2.01 eV, 39% of their mean size (0.67 eV without RPBE)", "signs": "agree"}, "in_rev-vdW-DF2": {"bonded": "Si to 2 Co and 3 Si; C to 1 Co (×3); C to 1 Si", "bonds_to_the_slab_Å": {"Si1–Co(s)": [2.31, 2.35], "Si1–Si(s)": [2.46, 2.6, 2.75], "C4–Co(s)": [2.19], "C6–Co(s)": [2.02], "C8–Co(s)": [2.16], "C10–Si(s)": [1.97]}, "own_bonds_Å": {"Si1–C2": 1.95, "C2–C4": 1.51, "C4–C6": 1.42, "C6–C8": 1.43, "C2–C10": 1.55, "C8–C10": 1.5}, "bader_charge_e": -0.49, "bader_charges_e": {"Si1": 0.72, "C2": -0.55, "C4": -0.11, "C6": -0.1, "C8": -0.13, "C10": -0.52}, "work_function_eV": {"clean": 4.79, "with_it": 4.26}, "d_band_centre_of_the_bonded_atoms_when_clean_eV": -1.15, "largest_move_of_a_slab_atom_Å": 0.33, "poses_and_their_eV_above_it_on_the_structures_mesh": [["Si to 2 Co and 3 Si; C to 1 Co (×3); C to 1 Si", 0.0], ["Si to 2 Co and 3 Si; C to 1 Co (×2)", 0.1], ["Si to 2 Co and 3 Si; C to 1 Co (×2)", 0.19], ["Si to 2 Co and 2 Si; C to 1 Co; C to 1 Si", 0.33]], "structure_Å": "Si1 0.00 0.00 1.21; C2 0.28 -1.52 2.39; H3 0.24 -1.22 3.45; C4 1.56 -2.26 2.10; H5 2.54 -1.80 2.24; C6 1.34 -3.66 2.21; H7 2.07 -4.41 2.52; C8 -0.05 -3.86 1.94; H9 -0.54 -4.83 2.02; C10 -0.80 -2.57 2.03; H11 -1.69 -2.57 2.69; Co(s) 0.39 -0.84 -0.91; Si(s) -0.59 1.61 -0.75; Si(s) -1.25 -2.20 0.15; Si(s) 2.03 0.88 0.13; Co(s) -1.99 0.00 -0.05; Co(s) 1.15 -3.33 0.22"}, "run_times": ["a search for a fragment's poses with the learned potential PET-MAD (107 atoms): 1,069 s on 16 vCPUs (AMD EPYC).", "relaxations with a learned potential, and not DFT (107 atoms): 27 s on one shared H100.", "rev-vdW-DF2 relaxation of a slab, 6 runs (96 to 107 atoms): 26 to 212 s each on 16 vCPUs (AMD EPYC).", "rev-vdW-DF2 single point on a slab, with a search for lower electronic states, 4 runs (96 to 107 atoms): 18 to 759 s each on 16 vCPUs (AMD EPYC).", "r²SCAN+rVV10 single point on a slab, with a search for lower electronic states, 2 runs (96 to 107 atoms): 173 to 237 s each on 16 vCPUs (AMD EPYC).", "optB88-vdW single point on a slab, with a search for lower electronic states, 2 runs (96 to 107 atoms): 42 to 197 s each on 16 vCPUs (AMD EPYC, Intel Xeon).", "RPBE single point on a slab, with a search for lower electronic states, 2 runs (96 to 107 atoms): 36 to 72 s each on 16 vCPUs (AMD EPYC).", "rev-vdW-DF2 force constants of an adsorbate by finite differences in the DFT code, 2 runs (107 atoms): 723 to 725 s each on 16 vCPUs (AMD EPYC)."]}